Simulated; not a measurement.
{"formula": "InCr2S4", "space_group": "Fd-3m", "property": "orbital make-up of the electronic states", "method": {"name": "r²SCAN, with Löwdin's projections of the states", "program": "our DFT code", "known_error": "In our tests on 61 crystals, our DFT code and VASP agreed within 0.05 eV on a centre and 1 point on a share nine times in ten, but another choice of orbitals often changes a share by 10 to 60% of itself, and typically moves a centre by 0.1 eV, or by 0.3 for an early metal's d and 0.7 for a metal's p."}, "notes": ["Our DFT code projects the states on free atoms' orbitals, made orthogonal by Löwdin's method, and our own script averages over energy, so counts and shares are approximate.", "A shell's centre is the mean energy of the middle 80% of its filled states, over all its element's atoms, and its marks are the means around their 10% and 90% points. Its count includes its share of the bonds, so a formally empty shell has one too.", "Energies are from the Fermi level, and states are counted down to −17 eV. A shell may have gaps between its marks, so its centre is a mean and needn't be a level. Weight in a distant band can pull a mark far out, and the centre too.", "Densities of states are of both spins, and are converged to about 5%, except beside narrow peaks and in dips. Those at the Fermi level are averaged over about 0.1 eV, so beside a steep edge they take in its tail.", "The rest of the states lies in shells that aren't named, such as most elements' outer s, or in no orbital, as between the atoms. Most metals' empty p shells aren't projected on, so their neighbours' counts and shares take in part of that weight.", "These states are calculated without spin–orbit coupling, which would split In 5p.", "The remaining notes are on the crystal's structure and ground state.", "Without a U, r²SCAN can turn an insulating sulfide or selenide with moments into a metal, as r²SCAN did GaV₄S₈ in our tests, though most such metals had no gap in HSE06 either.", "r²SCAN can give a metal moments that are too large, or that the real one lacks, and can choose the wrong order."], "values": {"filled_shells": {"In 5s": {"electrons_per_atom": 1.1, "centre_eV": -7.5, "lower_mark_eV": -14.5, "upper_mark_eV": -1.9}, "In 5p": {"electrons_per_atom": 1.5, "centre_eV": null, "lower_mark_eV": null, "upper_mark_eV": -2.7}, "Cr 3d": {"electrons_per_atom": 4.7, "centre_eV": -3.21, "lower_mark_eV": -6.2, "upper_mark_eV": -1.6}, "S 3p": {"electrons_per_atom": 4.7, "centre_eV": -4.52, "lower_mark_eV": -6.6, "upper_mark_eV": -2.7}}, "states_at_the_fermi_level_per_eV_per_atom": 0.31, "mean_states_per_eV_per_atom_in_ranges_from_the_fermi_level": {"−1.5 to 0 eV": 0.095, "−0.3 to 0 eV": 0.4, "0 to 0.3 eV": 0.35, "0 to 1.5 eV": 0.54}, "shares_at_the_fermi_level_percent": {"Cr 3d": 52, "S 3p": 23, "In 5p": 7, "In 5s": 6, "the rest": 11}, "states_at_the_fermi_level_per_eV_per_atom_of_its_element": {"In 5s": 0.13, "In 5p": 0.15, "Cr 3d": 0.57, "S 3p": 0.13}}, "structure": {"origin_choice": 2, "cell": {"a": 10.384}, "sites": [["In", "8a", 0.125, 0.125, 0.125], ["Cr", "16d", 0.5, 0.5, 0.5], ["S", "32e", 0.2642, 0.2642, 0.2642]], "relaxed_in": "r²SCAN", "starting_structure": "a calculated one from the Alexandria database"}, "ground_state": {"method": "r²SCAN", "program": "our DFT code", "energy_above_hull_meV_per_atom": 22, "magnetic_order": "ferromagnetic"}, "notes_on_the_results": {"notes": ["Part of In 5p lies far down, among the s bands, which pull its lower mark down to −14.4 eV, and can pull its centre too, which comes out at −7.46 eV, so neither is given as a value.", "Within 1.5 eV of the Fermi level the density of states, per eV and atom and averaged over about 0.1 eV, is highest (0.83) at +0.80 eV. It stays above half of that from +0.23 to +0.97 eV. Unaveraged, it is under 0.002, as in a gap or a very light band, from about −1.68 to −1.08 eV."]}, "run_times": {"this_property": ["Our DFT code, r²SCAN single point with density of states (14 atoms, 6×6×6 k-mesh, 11×11×11 k-mesh for the density of states, spin-polarised): 25 s on 16 vCPUs (AMD EPYC)."]}}